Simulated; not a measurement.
{"solid": "WAl5", "about": "A crystal that was tested as a rival to conductors in their atomic layer deposition. It may be unstable, or no solid at these temperatures. It was relaxed from a database's structure, with no shaking. No other forms were searched, so this needn't be the lowest or the usual one.", "method": "Plane-wave PAW DFT, with no Hubbard U or spin–orbit coupling. rev-vdW-DF2 made the structures, and the other functionals are single points on those. Each energy had a search for lower electronic states, and is extrapolated to no smearing. optB88-vdW is close kin to rev-vdW-DF2, so their agreement shows little, and RPBE has no dispersion, which leaves layered and molecular crystals strained or unbound. Every functional's thermal terms come from rev-vdW-DF2's harmonic phonons (by phonopy), at a fixed volume, with no electronic, magnetic or configurational entropy. Melting, sublimation and other changes of phase are ignored.", "lab_check": "Against 26 measured enthalpies of formation of silicides and aluminides, the mean absolute error was 0.032 eV an atom (5.9% of the mean size) in rev-vdW-DF2, 0.046 (8.6%) in r²SCAN+rVV10, 0.049 (9.1%) in optB88-vdW and 0.026 (4.8%) in RPBE. In rev-vdW-DF2, 226 differences between them of over 0.1 eV an atom (0.29 on average) were 15% off, and 100% had the right sign. So rev-vdW-DF2 met our pass mark (0.07 eV an atom and 15%, with differences under 50% off and 85% right in sign). Other solids weren't checked.", "formation_in_eV_an_atom": {"from": "solid W and solid Al", "static_energy": {"rev-vdW-DF2": -0.152, "r²SCAN+rVV10": -0.174, "optB88-vdW": -0.16, "RPBE": -0.151}, "agreement_on_that": "The methods agree on the sign, and range over 0.02 eV an atom, or 14% of their mean.", "enthalpy_at_298_K": {"rev-vdW-DF2": -0.149, "r²SCAN+rVV10": -0.17, "optB88-vdW": -0.156, "RPBE": -0.147}, "free_energy_at_200_°C": {"rev-vdW-DF2": -0.128, "r²SCAN+rVV10": -0.149, "optB88-vdW": -0.135, "RPBE": -0.126}, "free_energy_at_300_°C": {"rev-vdW-DF2": -0.123, "r²SCAN+rVV10": -0.145, "optB88-vdW": -0.13, "RPBE": -0.122}, "free_energy_at_400_°C": {"rev-vdW-DF2": -0.118, "r²SCAN+rVV10": -0.14, "optB88-vdW": -0.126, "RPBE": -0.117}}, "in_rev-vdW-DF2": {"space_group": "P6_322 (182)", "volume_in_Å³_an_atom": 15.38, "shortest_distances_in_Å": {"Al–Al": 2.746, "Al–W": 2.746}, "structure": {"cell": {"a_Å": 4.904, "b_Å": 4.904, "c_Å": 8.863, "alpha": 90.0, "beta": 90.0, "gamma": 120.0}, "fractional_positions": "Al 0.0000 0.0000 0.7500; Al 0.0000 0.0000 0.2500; Al 0.3333 0.6667 0.7500; Al 0.6667 0.3333 0.2500; Al 0.3384 0.3384 0.0000; Al 0.0000 0.3384 0.5000; Al 0.3384 0.0000 0.5000; Al 0.6616 0.0000 0.0000; Al 0.0000 0.6616 0.0000; Al 0.6616 0.6616 0.5000; W 0.3333 0.6667 0.2500; W 0.6667 0.3333 0.7500"}, "phonons": {"atoms_in_the_supercell": 36, "highest_in_cm⁻¹_with_no_LO–TO_splitting": 398, "zero_point_energy_in_eV_an_atom": 0.045, "entropy_at_298_K_in_J/K_a_mole_of_formula_units": 147.9}}, "run_times": ["rev-vdW-DF2 relaxation of a crystal (12 atoms): 7 s on 16 vCPUs (AMD EPYC).", "rev-vdW-DF2 single point, with a search for lower electronic states (12 atoms): 15 s on 16 vCPUs (AMD EPYC).", "r²SCAN+rVV10 single point, with a search for lower electronic states (12 atoms): 23 s on 16 vCPUs (AMD EPYC).", "optB88-vdW single point, with a search for lower electronic states (12 atoms): 16 s on 16 vCPUs (AMD EPYC).", "RPBE single point, with a search for lower electronic states (12 atoms): 12 s on 16 vCPUs (AMD EPYC).", "rev-vdW-DF2 forces for phonopy's finite displacements, in the DFT code (36 atoms): 36 s on 16 vCPUs (AMD EPYC)."]}